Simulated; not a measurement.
{"formula": "KMgCoCl5", "space_group": "C2/c", "property": "refractive index and optical absorption", "method": {"name": "r²SCAN+U+rVV10 by independent particles, moved to HSE06's gap, without excitons, local fields, phonons or spin–orbit coupling", "program": "dft", "known_error": "We have no test on magnets, and in our tests on 54 other crystals with direct gaps over 1.2 eV, it missed the refractive index measured below the gap by 3% on average."}, "notes": ["In a magnet one shift for all transitions is crude, and those within an ion's own shell, which colour many such crystals, are missing.", "The onsets share the error of HSE06's gap. In our tests on 44 magnetic insulators of 3d metals, HSE06 missed the measured gap, mostly an edge of absorption, by 0.7 eV on average, and was usually too wide.", "The remaining notes are on the crystal's structure and ground state.", "In our tests on five chlorides and bromides, the gap in r²SCAN with a U was up to 1.5 eV too narrow.", "r²SCAN+U+rVV10 can choose the wrong magnetic order, or give one to a crystal that really has none."], "values": {"refractive_index_at_long_wavelengths": 1.68, "electronic_permittivity": 2.81, "refractive_index_at_589_nm": 1.7, "refractive_index_at_589_nm_by_polarisation": {"at 4° from a": 1.69, "along b": 1.7, "nearly perpendicular to the ab plane": 1.71}, "birefringence_at_long_wavelengths": 0.022, "birefringence_at_589_nm": 0.025, "abbe_number": 42, "onset_of_direct_absorption_at_1_per_μm_eV": 4.81, "onset_above_band_gap_eV": 0.0, "onset_of_direct_absorption_at_10_per_μm_eV": 4.87, "direct_absorption_at_589_nm_per_μm": 0, "efficiency_of_an_ideal_solar_cell_0.5_μm_thick_by_direct_absorption_percent": 0.0}, "structure": {"cell": {"a": 8.444, "b": 11.301, "c": 9.017, "beta": 111.7}, "sites": [["K", "4e", 0, 0.3445, 0.25], ["Mg", "4a", 0, 0, 0], ["Co", "4e", 0, 0.6856, 0.25], ["Cl", "4e", 0, 0.0733, 0.25], ["Cl", "8f", 0.1161, 0.2019, 0.6078], ["Cl", "8f", 0.1897, 0.4298, 0.9433]], "relaxed_in": "r²SCAN+U+rVV10 (U = 2.3 eV on Co)", "starting_structure": "a calculated one from the Alexandria database"}, "ground_state": {"method": "r²SCAN+U+rVV10", "program": "dft", "energy_above_hull_meV_per_atom": 37, "magnetic_order": "antiferromagnetic"}, "notes_on_the_results": {"notes": ["Every transition is moved up by 1.04 eV, which makes the least direct gap 4.81 eV, as in HSE06. That is also its band gap.", "The transition across r²SCAN+U+rVV10's least direct gap is forbidden or nearly so: its Kane energy 2|p|²/m is under 0.01 eV. No transition at that point up to 3.0 eV higher has a mean Kane energy of 1 eV. But absorption is strong just above that gap, so the transition across the least direct gap doesn't describe the edge.", "The polarisations' onsets lie close together: their spread, from where one reaches 1 per μm to where all do, is 0.08 eV.", "Up to 12 eV, the mean ε₂, smoothed by 0.1 eV, has peaks of 0.50 at 5.0 eV, 0.70 at 5.8 eV and 1.7 at 8.4 eV."]}, "run_times": {"this_property": ["HSE06 single point with band energies (32 atoms, 8 k-points, bands at 7 k-points, spin-polarised): 88 s on 32 vCPUs (Intel Xeon).", "r²SCAN+U+rVV10 single point with independent-particle optics (32 atoms, 48 k-points, 24-point k-mesh for the optics, 307 bands, k·p interpolation between the k-points, spin-polarised): 3.9 min on 16 vCPUs (Intel Xeon).", "r²SCAN+U+rVV10 single point with independent-particle optics (32 atoms, 48 k-points, 1 k-point for the optics, 93 empty bands, spin-polarised): 2.5 min on 16 vCPUs (Intel Xeon).", "Together these used 2.5 vCPU-hours."]}}